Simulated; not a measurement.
{"formula": "Na3Fe2SbO6", "space_group": "C2/m", "property": "orbital make-up of the electronic states", "method": {"name": "r²SCAN+U (U = 2.5 eV on Fe), with Löwdin's projections of the states", "program": "our DFT code", "known_error": "In our tests on eleven compounds of Cr to Ni, VASP's U, which acts on other orbitals than our DFT code's, gave the d states 1 to 9 points more of the valence edge, in one made the lowest empty state another band's, and moved the d states' centre up by up to 0.4 eV and the anion's p down by up to 0.6 in the five where those were compared, while another choice of orbitals often changes a share by 10 to 60% of itself."}, "notes": ["Our DFT code projects the states on free atoms' orbitals, made orthogonal by Löwdin's method, and our own script averages over energy, so counts and shares are approximate.", "A shell's centre is the mean energy of the middle 80% of its filled states, over all its element's atoms, and its marks are the means around their 10% and 90% points. Its count includes its share of the bonds, so a formally empty shell has one too.", "What a shell has below the lowest energy that is counted, as in the 2s bands of N, O and F, is left out, so its count can be short.", "Energies are from the valence-band top, and states are counted down to −12 eV, or −17 for Sb 5s. A shell may have gaps between its marks, so its centre is a mean and needn't be a level. Weight in a distant band can pull a mark far out, and the centre too.", "The U lowers the filled states of the shell that it acts on and raises the empty ones, so these figures depend on its size.", "The shares of the highest filled and the lowest empty state are means over any states that are degenerate with them. Those within 0.3 eV can differ, since a flatter band nearby can outweigh that state.", "These states are calculated without spin–orbit coupling, which would split Sb 5p.", "The remaining notes are on the crystal's structure and ground state.", "In our tests on oxides, the gap in r²SCAN with a U missed measured ones by 0.5 eV on average, and was about as often too wide as too narrow.", "r²SCAN+U can choose the wrong magnetic order, or give one to a crystal that really has none."], "caution": "Some of these results are doubtful; see the notes after them.", "values": {"filled_shells": {"Fe 3d": {"electrons_per_atom": 6.2, "centre_eV": -3.36, "lower_mark_eV": -5.9, "upper_mark_eV": -0.3}, "Sb 5s": {"electrons_per_atom": 0.7, "centre_eV": -9.06, "lower_mark_eV": -9.2, "upper_mark_eV": -8.1}, "Sb 5p": {"electrons_per_atom": 1.1, "centre_eV": -5.94, "lower_mark_eV": -6.5, "upper_mark_eV": -4.1}, "O 2p": {"electrons_per_atom": 5.2, "centre_eV": -3.8, "lower_mark_eV": -6.2, "upper_mark_eV": -1.9}}, "shares_within_0.3_eV_of_the_valence_band_top_percent": {"Fe 3d": 88, "O 2p": 9, "the rest": 2}, "shares_within_0.3_eV_of_the_conduction_band_bottom_percent": {"O 2p": 17, "Sb 5s": 11, "Fe 3d": 6, "the rest": 67}, "shares_of_the_highest_filled_state_percent": {"Fe 3d": 88, "O 2p": 11, "the rest": 1}, "shares_of_the_lowest_empty_state_percent": {"O 2p": 13, "Sb 5s": 9, "Fe 3d": 6, "the rest": 72}}, "structure": {"cell": {"a": 5.47, "b": 9.384, "c": 5.651, "beta": 109.55}, "sites": [["Na", "2a", 0, 0, 0], ["Na", "4g", 0, 0.3253, 0], ["Fe", "4h", 0, 0.1669, 0.5], ["Sb", "2d", 0, 0.5, 0.5], ["O", "4i", 0.2558, 0, 0.6999], ["O", "8j", 0.2205, 0.3445, 0.7096]], "relaxed_in": "r²SCAN+U (U = 2.5 eV on Fe)", "starting_structure": "a measured one from the Crystallography Open Database"}, "ground_state": {"method": "r²SCAN+U", "program": "our DFT code", "energy_above_hull_meV_per_atom": 0, "magnetic_order": "antiferromagnetic"}, "notes_on_the_results": {"notes": ["The rest of the states lies in shells that aren't named, such as most elements' outer s, or in no orbital, as between the atoms. At the conduction-band bottom it is so large that the named shells are a poor description. Most metals' empty p shells aren't projected on, so their neighbours' counts and shares take in part of that weight.", "The remaining notes are on the crystal's structure and ground state.", "The electrons with a U may settle in several states, and this is the lowest that a search found in this cell."]}, "run_times": {"this_property": ["Our DFT code, r²SCAN+U single point with density of states (24 atoms, 75 k-points, 726-point k-mesh for the density of states, spin-polarised): 71 s on 16 vCPUs (AMD EPYC)."]}}